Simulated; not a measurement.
{"material": "amorphous SiO₂/largely crystalline HfO₂ with an oxide layer of 50% Dy and 50% Sr", "family": "dipole layers between amorphous silica and largely crystalline hafnia", "design": {"dopant": "Dy", "codopant": "Sr", "share": 50}, "added_cations_1e14_per_cm2": {"Dy": 3.63, "Sr": 3.63}, "method": "Learned potentials made this structure. NEP89 quenched the two films, and PET-MAD relaxed them, and then, with every mass set to 25 u, melted the middle of the stack at 5000 K, held it at 3200 K for 4.5 ps, cooled it to 1400 K in 9 ps and then to 100 K, and relaxed it. r²SCAN in our DFT code at 500 eV (PAW, Γ point, dipole correction) then relaxed it for up to 12 steps, towards 0.12 eV/Å. Atoms tagged 0 stayed where the potentials put them, and those tagged 2 moved as one body. The undoped stacks' and crystalline oxides' values were calculated beforehand in our DFT code, with the same PAW files. A threshold shift is the vacuum step of a blank, which is the same stack with a layer of HfO₂, less this stack's. The learned potential is poor for open 4f shells, so it melted Y in place of Dy, and only the DFT relaxation tells the two apart. There Dy is trivalent, with its 4f electrons held in the core, so their levels are left out of the gap.", "check_against_measurements": "This method missed its check: for six elements, differences between mean shifts were 0.32 V off, where 0.25 was allowed and predicting no change gives 0.44. That supports a large change's direction, and not its size. The other quantities are unchecked. Measured with Dy alone, in other stacks: about −0.25 V from a 1 nm cap, of which an unknown share reached the interface (Van Elshocht et al., Journal of Vacuum Science and Technology B 27, 209, 2009). Measured with Sr alone, in other stacks: the most negative of five caps of unknown dose (Kirsch et al., Applied Physics Letters, 2008), whose shifts were 0.25 to 0.6 V in size (Sivasubramani et al., VLSI Symposium 2007).", "limits": "There is no silicon channel, gate metal or fixed charge, and the layer was put at the interface by hand. The potentials have no explicit long-range electrostatics. PET-MAD's energies favour large dipoles more than r²SCAN's do, so it probably exaggerates differences between layers. The slab's free faces can set its gap. The melt's height is fixed by an assumed volume for each oxide, which the added thickness mostly repeats.", "note": "This is one small glass. Its step scatters from glass to glass by 0.6 to 1.2 V, depending on the layer, so only the mean of many is a prediction. A state's shares are as our DFT code divides it among the atoms, and another division would give other shares.", "caution": "Some of these results are doubtful; see the notes after them.", "zero_of_the_shifts": "The blank only adds HfO₂ to HfO₂, which should shift nothing, yet its vacuum step lies 0.26 ± 0.05 V from that of the stack with no layer, for an unknown cause. So the zero of these shifts is unsure by about that much, and those from the blank were mostly more negative than the measured ones.", "threshold_shift_of_all_cells_V": {"mean": -0.905, "standard_error": 0.085, "cells": 127, "mean_from_the_stack_with_no_layer": -0.65}, "r2SCAN": {"vacuum_step_hafnia_less_silica_eV": 0.256, "slab_gap_eV": 3.965, "highest_filled_state_shares": {"Si": 0.0, "O": 0.96, "Hf": 0.04, "Sr": 0.0, "Dy": 0.0}, "lowest_empty_state_shares": {"Si": 0.23, "O": 0.7, "Hf": 0.02, "Sr": 0.04, "Dy": 0.01}, "threshold_shift_V": -2.348, "largest_force_left_eV_per_angstrom": 0.084, "dopants": {"Dy": {"effective_coordination_number": 5.62, "oxygen_bond_angstrom": 2.268, "share_of_its_oxygens_on_Si": 0.21, "share_of_its_oxygens_on_Hf": 0.79}, "Sr": {"effective_coordination_number": 5.46, "oxygen_bond_angstrom": 2.567, "share_of_its_oxygens_on_Si": 0.62, "share_of_its_oxygens_on_Hf": 0.43}}, "Si_O_Si_bridges": 43, "oxygens_on_one_Si": 10, "O_O_bonds": 0}, "structure_from_the_learned_potentials": {"cell_angstrom": [10.5, 10.5, 29.0], "elements": "Si O Si Si Si O O O O Si O O Si O O O O O Si O O Si O O Si Si O Si O Si O O O O Si O O Si O Si O O O Si Si O Si Si Si O Si O O O Si O O O O O O O O Si O O O O O Si O O O Hf Hf Hf Hf Hf Hf O Hf O Hf O O O O O Hf Hf O O O O Hf O O O Hf O O O O O Hf O O O O Hf Hf Hf Hf O O O O O O O O Hf O Hf O O O Hf O O O O Hf O O O O Hf O Hf O O Hf O Sr O O O O Sr Sr O O O Sr Dy O Dy O Dy Dy O", "tags": "111101100011101111100011001001100010010001111001001111000110010000110111121221211111212122211222211112121211212212112211112112211122112222221222111111111111111111", "positions_angstrom": [[9.345, 8.634, 11.838], [8.856, 1.224, 9.916], [6.537, 6.425, 14.49], [2.187, 7.045, 9.524], [8.864, 7.868, 6.444], [0.451, 9.023, 12.111], [1.229, 5.739, 9.861], [5.533, 2.681, 6.782], [7.373, 4.471, 6.142], [2.384, 2.802, 8.998], [5.086, 2.968, 12.651], [9.503, 4.09, 10.306], [6.294, 5.887, 11.286], [10.433, 10.126, 8.673], [4.69, 10.341, 10.796], [10.185, 1.528, 12.261], [9.196, 8.15, 10.26], [3.25, 1.663, 9.735], [7.952, 7.44, 9.527], [9.747, 3.645, 5.493], [7.304, 3.575, 8.586], [9.928, 2.061, 5.873], [6.997, 4.392, 11.525], [2.881, 9.137, 13.2], [4.35, 5.27, 8.902], [6.373, 3.944, 7.292], [2.382, 7.841, 10.93], [0.784, 9.171, 7.661], [3.167, 4.187, 8.783], [1.603, 5.229, 13.354], [0.909, 4.664, 14.674], [6.188, 0.344, 5.763], [8.029, 0.079, 7.608], [1.421, 7.861, 8.346], [0.553, 4.44, 10.576], [2.064, 2.247, 7.534], [4.922, 0.519, 8.116], [3.686, 3.278, 13.41], [10.311, 8.581, 6.524], [8.949, 4.845, 6.275], [3.718, 6.763, 8.981], [0.698, 4.559, 12.159], [8.848, 7.538, 12.823], [8.539, 4.474, 9.102], [4.772, 0.981, 9.714], [1.906, 10.106, 6.977], [2.13, 1.106, 6.401], [8.805, 1.104, 11.566], [5.07, 1.144, 6.616], [5.334, 5.141, 7.633], [6.302, 2.905, 11.582], [7.832, 5.59, 14.919], [5.723, 2.241, 10.19], [7.856, 5.835, 9.571], [7.746, 10.481, 6.003], [3.649, 1.097, 5.817], [9.071, 6.394, 5.77], [5.074, 5.274, 10.362], [6.662, 8.016, 14.869], [9.815, 1.931, 7.502], [0.899, 1.515, 5.402], [3.852, 3.243, 15.014], [9.45, 4.824, 7.832], [9.256, 0.728, 8.441], [8.181, 7.773, 7.93], [7.981, 8.925, 5.563], [6.038, 6.427, 12.832], [8.47, 10.028, 11.916], [8.751, 1.072, 5.286], [1.844, 8.179, 12.441], [6.638, 7.466, 10.592], [1.199, 3.05, 10.026], [1.631, 9.008, 19.584], [6.942, 9.078, 23.285], [6.959, 4.831, 19.655], [8.692, 6.494, 22.186], [5.19, 1.242, 22.184], [3.396, 4.874, 19.588], [5.19, 6.492, 22.187], [8.582, 3.839, 19.197], [10.451, 4.816, 19.431], [7.04, 8.698, 17.779], [6.864, 9.732, 16.034], [5.282, 3.664, 19.635], [1.689, 10.373, 23.655], [0.241, 0.874, 18.001], [10.445, 5.085, 21.707], [10.16, 6.255, 17.894], [10.441, 9.081, 23.286], [1.69, 6.492, 22.191], [10.438, 10.335, 21.702], [1.699, 0.99, 20.077], [0.362, 3.635, 17.822], [3.439, 10.33, 21.7], [10.441, 3.829, 23.288], [6.942, 2.355, 21.896], [1.688, 2.679, 23.711], [5.084, 6.192, 20.056], [10.309, 10.164, 19.602], [3.494, 8.796, 17.625], [3.405, 3.403, 17.929], [8.692, 7.93, 23.713], [1.522, 0.844, 15.324], [5.19, 10.371, 23.656], [6.954, 10.184, 19.559], [10.442, 7.611, 21.896], [10.005, 8.93, 17.903], [6.562, 0.707, 17.707], [8.689, 10.371, 23.66], [5.122, 2.094, 18.307], [8.692, 1.243, 22.186], [3.441, 9.078, 23.284], [1.692, 2.291, 18.459], [1.691, 7.932, 23.714], [5.261, 1.027, 20.036], [8.735, 9.644, 15.45], [6.943, 10.328, 21.7], [3.44, 7.605, 21.898], [5.207, 5.958, 15.328], [1.179, 8.749, 15.926], [3.565, 5.92, 17.751], [4.427, 4.507, 16.391], [10.44, 2.363, 21.893], [10.388, 10.482, 16.233], [8.733, 6.21, 20.121], [6.942, 7.605, 21.897], [8.688, 5.121, 23.658], [3.386, 10.014, 19.512], [8.646, 0.893, 20.033], [3.416, 0.924, 18.009], [5.191, 2.679, 23.71], [3.437, 5.078, 21.704], [8.619, 7.472, 18.533], [5.982, 3.502, 17.034], [6.938, 5.079, 21.702], [3.44, 2.356, 21.897], [5.189, 5.12, 23.66], [3.439, 3.827, 23.288], [8.692, 2.68, 23.713], [1.688, 1.244, 22.182], [3.151, 4.818, 13.074], [5.191, 7.93, 23.711], [6.941, 3.827, 23.286], [1.691, 5.122, 23.667], [1.994, 0.56, 11.528], [7.052, 6.116, 18.112], [8.558, 8.889, 19.95], [1.726, 3.657, 19.944], [7.492, 1.915, 12.085], [8.555, 3.705, 16.654], [5.659, 9.134, 12.635], [5.185, 9.033, 19.72], [9.551, 1.766, 15.542], [1.444, 6.853, 13.285], [9.735, 7.166, 14.916], [3.088, 9.875, 15.551], [5.232, 10.252, 15.04], [0.509, 2.452, 14.162], [2.512, 2.267, 13.004], [5.181, 7.437, 18.238], [1.557, 7.618, 17.92], [1.722, 6.177, 19.855]]}, "structure_after_r2SCAN": {"cell_angstrom": [10.5, 10.5, 29.0], "elements": "Si O Si Si Si O O O O Si O O Si O O O O O Si O O Si O O Si Si O Si O Si O O O O Si O O Si O Si O O O Si Si O Si Si Si O Si O O O Si O O O O O O O O Si O O O O O Si O O O Hf Hf Hf Hf Hf Hf O Hf O Hf O O O O O Hf Hf O O O O Hf O O O Hf O O O O O Hf O O O O Hf Hf Hf Hf O O O O O O O O Hf O Hf O O O Hf O O O O Hf O O O O Hf O Hf O O Hf O Sr O O O O Sr Sr O O O Sr Dy O Dy O Dy Dy O", "tags": "111101100011101111100011001001100010010001111001001111000110010000110111121221211111212122211222211112121211212212112211112112211122112222221222111111111111111111", "positions_angstrom": [[9.272, 8.546, 11.829], [8.812, 1.193, 9.901], [6.365, 6.188, 14.342], [2.174, 7.02, 9.512], [8.864, 7.868, 6.444], [0.366, 8.9, 12.158], [1.215, 5.717, 9.86], [5.533, 2.681, 6.782], [7.373, 4.471, 6.142], [2.384, 2.802, 8.998], [5.109, 2.87, 12.57], [9.484, 4.066, 10.298], [6.348, 5.81, 11.176], [10.433, 10.126, 8.673], [4.598, 10.264, 10.732], [10.231, 1.4, 12.155], [9.193, 8.127, 10.227], [3.265, 1.679, 9.728], [7.933, 7.439, 9.512], [9.747, 3.645, 5.493], [7.304, 3.575, 8.586], [9.928, 2.061, 5.873], [7.032, 4.304, 11.436], [2.829, 9.049, 13.14], [4.35, 5.27, 8.902], [6.373, 3.944, 7.292], [2.323, 7.848, 10.896], [0.784, 9.171, 7.661], [3.167, 4.187, 8.783], [1.645, 5.1, 13.279], [1.028, 4.535, 14.628], [6.188, 0.344, 5.763], [8.029, 0.079, 7.608], [1.421, 7.861, 8.346], [0.535, 4.402, 10.554], [2.064, 2.247, 7.534], [4.922, 0.519, 8.116], [3.631, 3.089, 13.186], [10.311, 8.581, 6.524], [8.949, 4.845, 6.275], [3.718, 6.763, 8.981], [0.653, 4.466, 12.14], [8.727, 7.386, 12.709], [8.536, 4.463, 9.103], [4.757, 0.945, 9.706], [1.906, 10.106, 6.977], [2.13, 1.106, 6.401], [8.808, 1.016, 11.552], [5.07, 1.144, 6.616], [5.334, 5.141, 7.633], [6.351, 2.822, 11.542], [7.668, 5.347, 14.721], [5.789, 2.132, 10.157], [7.846, 5.822, 9.597], [7.746, 10.481, 6.003], [3.649, 1.097, 5.817], [9.071, 6.394, 5.77], [5.096, 5.205, 10.317], [6.415, 7.757, 14.772], [9.815, 1.931, 7.502], [0.899, 1.515, 5.402], [3.649, 2.92, 14.785], [9.45, 4.824, 7.832], [9.256, 0.728, 8.441], [8.181, 7.773, 7.93], [7.981, 8.925, 5.563], [5.964, 6.3, 12.687], [8.432, 9.952, 11.884], [8.751, 1.072, 5.286], [1.775, 8.087, 12.432], [6.594, 7.454, 10.51], [1.154, 3.028, 9.958], [1.35, 8.658, 19.23], [6.643, 8.702, 22.916], [6.656, 4.48, 19.281], [8.393, 6.118, 21.818], [4.891, 0.866, 21.815], [3.087, 4.526, 19.25], [4.891, 6.115, 21.819], [8.28, 3.487, 18.817], [10.153, 4.458, 19.055], [6.785, 8.42, 17.513], [6.676, 9.523, 15.807], [4.978, 3.303, 19.338], [1.39, 9.997, 23.286], [-0.085, 0.546, 17.671], [10.146, 4.709, 21.338], [9.883, 5.914, 17.518], [10.142, 8.704, 22.917], [1.391, 6.116, 21.822], [10.138, 9.958, 21.333], [1.44, 0.639, 19.688], [0.081, 3.294, 17.43], [3.14, 9.953, 21.331], [10.142, 3.452, 22.919], [6.643, 1.979, 21.527], [1.389, 2.302, 23.343], [4.792, 5.834, 19.681], [10.025, 9.792, 19.244], [3.227, 8.458, 17.322], [3.132, 3.063, 17.602], [8.393, 7.553, 23.344], [1.409, 0.731, 15.218], [4.891, 9.994, 23.288], [6.692, 9.829, 19.232], [10.143, 7.235, 21.527], [9.742, 8.564, 17.526], [6.345, 0.443, 17.405], [8.39, 9.995, 23.292], [4.846, 1.764, 17.991], [8.393, 0.867, 21.817], [3.142, 8.702, 22.916], [1.402, 1.947, 18.072], [1.392, 7.556, 23.346], [4.94, 0.66, 19.674], [8.502, 9.432, 15.126], [6.644, 9.952, 21.332], [3.141, 7.228, 21.53], [5.015, 5.641, 15.08], [0.977, 8.565, 15.58], [3.267, 5.614, 17.427], [4.175, 4.221, 16.139], [10.141, 1.986, 21.524], [10.186, 10.232, 15.875], [8.453, 5.838, 19.747], [6.643, 7.229, 21.528], [8.389, 4.744, 23.289], [3.114, 9.671, 19.171], [8.358, 0.531, 19.663], [3.17, 0.558, 17.599], [4.892, 2.302, 23.341], [3.138, 4.701, 21.336], [8.347, 7.124, 18.191], [5.734, 3.235, 16.797], [6.639, 4.703, 21.333], [3.141, 1.979, 21.528], [4.89, 4.744, 23.291], [3.14, 3.451, 22.919], [8.393, 2.303, 23.345], [1.389, 0.868, 21.814], [3.156, 4.661, 12.89], [4.892, 7.554, 23.342], [6.642, 3.45, 22.917], [1.392, 4.745, 23.298], [1.949, 0.355, 11.34], [6.771, 5.805, 17.76], [8.309, 8.523, 19.621], [1.41, 3.298, 19.568], [7.535, 1.863, 12.096], [8.248, 3.338, 16.311], [5.455, 8.948, 12.558], [4.9, 8.679, 19.386], [9.404, 1.526, 15.143], [1.464, 6.712, 13.206], [9.612, 6.854, 14.789], [2.94, 9.731, 15.456], [5.07, 10.072, 14.813], [0.537, 2.329, 14.054], [2.474, 2.123, 12.675], [4.922, 7.116, 17.898], [1.298, 7.276, 17.592], [1.418, 5.827, 19.487]]}, "notes_on_the_results": {"known_limit": "Where our DFT code holds a lanthanide's 4f shell in the core, it uses pslibrary's PAW files with an added f projector. That projector was set by agreement with VASP, so a repeat in VASP isn't wholly independent. "}, "run_times": ["melt and quench of 2 cells with the learned potential PET-MAD, 64 runs (162 atoms): 2,756 to 5,917 s each on 4 vCPUs (AMD EPYC, Intel Xeon).", "r²SCAN relaxation in our DFT code, 128 runs (162 atoms): 117 to 657 s each on 16 vCPUs (AMD EPYC, Intel Xeon).", "HSE06 single point in our DFT code, 3 runs (162 atoms): 577 to 1,061 s each on 16 vCPUs (AMD EPYC, Intel Xeon)."]}